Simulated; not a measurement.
{"material": "amorphous SiO₂/largely crystalline HfO₂ with an oxide layer of 75% Ti and 25% Lu", "family": "dipole layers between amorphous silica and largely crystalline hafnia", "design": {"dopant": "Ti", "codopant": "Lu", "share": 25}, "added_cations_1e14_per_cm2": {"Lu": 1.81, "Ti": 5.44}, "method": "Learned potentials made this structure. NEP89 quenched the two films, and PET-MAD relaxed them, and then, with every mass set to 25 u, melted the middle of the stack at 5000 K, held it at 3200 K for 4.5 ps, cooled it to 1400 K in 9 ps and then to 100 K, and relaxed it. r²SCAN at 500 eV (PAW, Γ point, dipole correction) then relaxed it for up to 12 steps, towards 0.12 eV/Å. Atoms tagged 0 stayed where the potentials put them, and those tagged 2 moved as one body. The undoped stacks' and crystalline oxides' values were calculated beforehand in the DFT code, with the same PAW files. A threshold shift is the vacuum step of a blank, which is the same stack with a layer of HfO₂, less this stack's.", "check_against_measurements": "This method missed its check: for six elements, differences between mean shifts were 0.32 V off, where 0.25 was allowed and predicting no change gives 0.44. That supports a large change's direction, and not its size. The other quantities are unchecked. No measured shift was compared for Lu. Measured with Ti alone, in other stacks: about +0.25 V for 1 nm of its oxide (Maeng et al., Applied Physics Letters 96, 082905, 2010).", "limits": "There is no silicon channel, gate metal or fixed charge, and the layer was put at the interface by hand. The potentials have no explicit long-range electrostatics. PET-MAD's energies favour large dipoles more than r²SCAN's do, so it probably exaggerates differences between layers. The slab's free faces can set its gap. The melt's height is fixed by an assumed volume for each oxide, which the added thickness mostly repeats.", "note": "This is one small glass. Its step scatters from glass to glass by 0.6 to 1.2 V, depending on the layer, so only the mean of many is a prediction. A state's shares are as the DFT code divides it among the atoms, and another division would give other shares.", "zero_of_the_shifts": "The blank only adds HfO₂ to HfO₂, which should shift nothing, yet its vacuum step lies 0.26 ± 0.05 V from that of the stack with no layer, for an unknown cause. So the zero of these shifts is unsure by about that much, and those from the blank were mostly more negative than the measured ones. This layer's mean shift is negative from the blank and positive from the stack with no layer, so the calculation doesn't show which way it moves a threshold.", "threshold_shift_of_all_cells_V": {"mean": -0.099, "standard_error": 0.064, "cells": 126, "mean_from_the_stack_with_no_layer": 0.167}, "r2SCAN": {"vacuum_step_hafnia_less_silica_eV": -1.82, "slab_gap_eV": 2.994, "highest_filled_state_shares": {"O": 0.92, "Si": 0.03, "Hf": 0.0, "Ti": 0.0, "Lu": 0.04}, "lowest_empty_state_shares": {"O": 0.21, "Si": 0.0, "Hf": 0.03, "Ti": 0.75, "Lu": 0.0}, "threshold_shift_V": 0.143, "largest_force_left_eV_per_angstrom": 0.09, "dopants": {"Lu": {"effective_coordination_number": 5.29, "oxygen_bond_angstrom": 2.241, "share_of_its_oxygens_on_Si": 0.36, "share_of_its_oxygens_on_Hf": 0.64}, "Ti": {"effective_coordination_number": 4.24, "oxygen_bond_angstrom": 1.858, "share_of_its_oxygens_on_Si": 0.26, "share_of_its_oxygens_on_Hf": 0.7}}, "Si_O_Si_bridges": 43, "oxygens_on_one_Si": 10, "O_O_bonds": 0}, "structure_from_the_learned_potentials": {"cell_angstrom": [10.5, 10.5, 29.0], "elements": "O O O O Si O O Si Si Si O O Si O O O O Si Si O O O O O Si Si O Si O O O O O Si Si Si O Si Si Si Si O O O O O O Si O O O O O O O O O O Si Si Si O O Si O O Si O O O Si O O O Hf O O Hf O O O Hf O O Hf O Hf Hf O O O O Hf Hf Hf O O O Hf Hf O O O O O O O Hf Hf Hf Hf O O Hf Hf O O O O Hf O O Hf Hf O Hf O Hf O O O Hf O O O O O O Hf O O O O O O O O O O Ti O Lu Ti O Lu O O O O Ti O Ti Ti O O Ti O", "tags": "01001011111001110110111010011010100000000111001001101010000100000110111021211212122221222112111221122222221111111222111112112112121212122222121111111111111111111111111", "positions_angstrom": [[6.782, 2.084, 7.478], [0.156, 9.951, 16.626], [2.41, 1.189, 8.276], [6.141, 0.869, 5.239], [0.248, 6.903, 11.654], [6.708, 7.78, 6.507], [7.347, 7.471, 13.345], [10.336, 2.027, 10.855], [10.091, 4.949, 9.723], [6.501, 8.151, 12.116], [10.452, 1.631, 14.746], [4.824, 8.987, 5.36], [7.979, 6.825, 6.925], [4.932, 2.535, 11.943], [4.826, 5.852, 10.07], [0.681, 5.656, 10.707], [10.348, 5.186, 8.161], [2.337, 0.503, 9.732], [8.551, 7.313, 9.878], [9.706, 1.882, 7.881], [1.249, 1.283, 10.649], [1.048, 4.591, 17.763], [8.663, 5.684, 10.064], [5.014, 4.557, 7.676], [4.704, 2.061, 10.41], [10.426, 5.354, 6.545], [1.465, 5.712, 6.093], [8.812, 7.17, 13.961], [2.063, 9.435, 9.371], [2.702, 5.34, 8.371], [10.167, 3.39, 10.034], [10.083, 3.88, 5.989], [10.014, 2.404, 12.376], [9.359, 0.531, 8.715], [7.016, 2.098, 5.866], [4.957, 0.007, 5.967], [5.346, 5.989, 5.417], [6.513, 0.741, 8.336], [1.21, 9.049, 7.999], [5.143, 7.518, 6.027], [9.977, 2.309, 6.335], [7.285, 7.952, 10.684], [8.465, 0.632, 13.654], [1.502, 7.326, 12.576], [9.336, 6.486, 6.05], [7.905, 10.429, 8.354], [3.719, 0.77, 10.472], [2.366, 6.455, 7.244], [0.948, 1.643, 6.0], [6.265, 9.676, 12.612], [6.037, 1.379, 9.755], [7.331, 5.355, 7.114], [9.91, 7.904, 10.632], [8.602, 1.874, 5.526], [4.057, 3.367, 9.658], [1.222, 7.476, 7.789], [6.362, 3.542, 5.466], [3.753, 7.246, 6.89], [2.174, 0.802, 6.68], [4.996, 5.798, 11.711], [5.979, 4.816, 6.395], [10.334, 9.829, 8.274], [5.356, 10.391, 7.565], [4.13, 4.898, 8.992], [1.809, 9.721, 6.652], [6.265, 5.09, 12.368], [4.021, 3.462, 12.926], [3.577, 0.885, 5.859], [9.287, 0.937, 10.271], [5.068, 7.396, 12.076], [9.184, 2.11, 13.727], [8.545, 7.534, 8.245], [7.673, 5.572, 21.935], [2.333, 4.365, 19.88], [2.421, 6.692, 22.231], [4.028, 2.622, 18.151], [0.77, 7.121, 18.151], [9.423, 1.44, 22.233], [9.477, 1.492, 20.136], [7.671, 8.099, 21.743], [5.803, 6.108, 15.777], [4.171, 4.108, 23.331], [4.163, 2.851, 21.748], [5.921, 8.064, 23.694], [2.421, 1.443, 22.233], [2.941, 9.513, 18.652], [5.923, 6.69, 22.226], [4.17, 9.357, 23.329], [2.424, 5.258, 23.761], [0.426, 1.803, 17.986], [0.292, 9.55, 19.336], [0.668, 8.098, 21.745], [7.699, 2.723, 19.602], [0.632, 3.078, 19.441], [4.295, 8.008, 19.301], [5.924, 5.256, 23.755], [0.669, 2.849, 21.75], [5.749, 1.225, 14.729], [4.064, 0.718, 19.086], [5.922, 1.441, 22.231], [9.422, 2.813, 23.703], [2.419, 8.065, 23.701], [5.921, 0.005, 23.758], [2.422, 0.007, 23.759], [4.171, 0.326, 21.939], [7.671, 2.848, 21.747], [8.188, 9.176, 18.544], [6.133, 5.429, 17.647], [6.559, 9.888, 17.452], [4.335, 3.632, 19.791], [1.802, 8.736, 16.974], [1.136, 4.65, 14.69], [9.693, 6.43, 12.822], [0.671, 9.354, 23.33], [7.672, 9.353, 23.328], [9.422, 0.003, 23.759], [5.899, 6.887, 20.107], [9.295, 3.884, 19.249], [5.443, 9.682, 19.405], [7.709, 7.549, 19.496], [3.254, 7.244, 17.476], [7.672, 0.324, 21.941], [4.57, 7.725, 15.835], [4.754, 2.392, 16.129], [9.421, 8.062, 23.697], [9.612, 0.404, 18.368], [8.293, 3.277, 14.259], [7.673, 4.107, 23.328], [4.216, 5.33, 18.516], [9.42, 5.256, 23.757], [2.418, 7.05, 20.051], [0.672, 4.105, 23.334], [2.747, 2.423, 15.816], [5.92, 2.816, 23.699], [9.457, 8.629, 14.35], [0.672, 0.322, 21.94], [0.674, 5.571, 21.941], [2.42, 2.815, 23.705], [9.423, 6.69, 22.228], [4.163, 8.101, 21.745], [6.212, 3.711, 16.631], [4.17, 5.574, 21.94], [9.522, 6.995, 20.146], [8.097, 10.413, 16.051], [7.692, 1.227, 18.233], [4.99, 0.597, 17.213], [3.118, 9.167, 15.683], [5.733, 7.867, 17.737], [8.0, 6.205, 18.012], [6.717, 10.399, 14.246], [8.64, 6.123, 15.174], [6.748, 4.7, 14.369], [1.537, 2.854, 14.642], [4.782, 3.615, 14.357], [10.018, 5.867, 16.831], [0.933, 7.21, 15.651], [2.544, 1.648, 20.107], [5.647, 1.795, 20.112], [3.699, 4.944, 12.276], [0.617, 7.937, 19.838], [3.436, 6.603, 14.6], [1.759, 6.396, 14.211], [9.608, 10.249, 15.129], [6.044, 9.129, 15.504], [6.31, 4.195, 19.389], [2.301, 5.683, 18.524], [2.555, 2.767, 13.154]]}, "structure_after_r2SCAN": {"cell_angstrom": [10.5, 10.5, 29.0], "elements": "O O O O Si O O Si Si Si O O Si O O O O Si Si O O O O O Si Si O Si O O O O O Si Si Si O Si Si Si Si O O O O O O Si O O O O O O O O O O Si Si Si O O Si O O Si O O O Si O O O Hf O O Hf O O O Hf O O Hf O Hf Hf O O O O Hf Hf Hf O O O Hf Hf O O O O O O O Hf Hf Hf Hf O O Hf Hf O O O O Hf O O Hf Hf O Hf O Hf O O O Hf O O O O O O Hf O O O O O O O O O O Ti O Lu Ti O Lu O O O O Ti O Ti Ti O O Ti O", "tags": "01001011111001110110111010011010100000000111001001101010000100000110111021211212122221222112111221122222221111111222111112112112121212122222121111111111111111111111111", "positions_angstrom": [[6.782, 2.084, 7.478], [0.348, 10.003, 16.488], [2.41, 1.189, 8.276], [6.141, 0.869, 5.239], [0.392, 6.914, 11.59], [6.708, 7.78, 6.507], [7.482, 7.369, 13.304], [10.407, 2.025, 10.821], [10.166, 4.936, 9.722], [6.638, 8.129, 12.105], [10.604, 1.742, 14.735], [4.824, 8.987, 5.36], [7.979, 6.825, 6.925], [4.937, 2.53, 11.946], [4.833, 5.901, 10.022], [0.792, 5.643, 10.666], [10.348, 5.186, 8.161], [2.376, 0.479, 9.722], [8.644, 7.296, 9.864], [9.706, 1.882, 7.881], [1.299, 1.241, 10.659], [1.41, 4.59, 17.697], [8.752, 5.677, 10.099], [5.014, 4.557, 7.676], [4.721, 2.066, 10.408], [10.426, 5.354, 6.545], [1.465, 5.712, 6.093], [8.98, 7.188, 13.905], [2.091, 9.417, 9.356], [2.702, 5.34, 8.371], [10.274, 3.375, 9.982], [10.083, 3.88, 5.989], [10.148, 2.478, 12.331], [9.359, 0.531, 8.715], [7.016, 2.098, 5.866], [4.957, 0.007, 5.967], [5.346, 5.989, 5.417], [6.513, 0.741, 8.336], [1.21, 9.049, 7.999], [5.143, 7.518, 6.027], [9.977, 2.309, 6.335], [7.394, 7.948, 10.672], [8.651, 0.722, 13.586], [1.655, 7.363, 12.491], [9.336, 6.486, 6.05], [7.905, 10.429, 8.354], [3.761, 0.757, 10.454], [2.366, 6.455, 7.244], [0.948, 1.643, 6.0], [6.469, 9.659, 12.595], [6.059, 1.397, 9.756], [7.331, 5.355, 7.114], [10.02, 7.896, 10.583], [8.602, 1.874, 5.526], [4.066, 3.38, 9.676], [1.222, 7.476, 7.789], [6.362, 3.542, 5.466], [3.753, 7.246, 6.89], [2.174, 0.802, 6.68], [5.074, 5.831, 11.645], [5.979, 4.816, 6.395], [10.334, 9.829, 8.274], [5.356, 10.391, 7.565], [4.13, 4.898, 8.992], [1.809, 9.721, 6.652], [6.354, 5.079, 12.225], [4.107, 3.532, 12.916], [3.577, 0.885, 5.859], [9.322, 0.951, 10.272], [5.186, 7.412, 12.067], [9.353, 2.206, 13.694], [8.545, 7.534, 8.245], [8.001, 5.647, 21.836], [2.678, 4.434, 19.818], [2.749, 6.766, 22.133], [4.338, 2.721, 18.093], [1.058, 7.095, 18.079], [9.751, 1.514, 22.134], [9.795, 1.519, 20.036], [7.999, 8.173, 21.644], [5.972, 6.186, 15.676], [4.499, 4.182, 23.233], [4.491, 2.926, 21.65], [6.25, 8.139, 23.596], [2.749, 1.517, 22.134], [3.27, 9.568, 18.564], [6.251, 6.764, 22.128], [4.498, 9.431, 23.231], [2.752, 5.332, 23.663], [0.754, 1.836, 17.878], [0.648, 9.556, 19.125], [0.996, 8.172, 21.647], [8.039, 2.788, 19.485], [0.998, 3.112, 19.332], [4.596, 8.056, 19.212], [6.252, 5.33, 23.656], [0.997, 2.923, 21.652], [5.947, 1.312, 14.645], [4.38, 0.779, 19.015], [6.25, 1.515, 22.133], [9.75, 2.887, 23.604], [2.747, 8.139, 23.602], [6.249, 0.079, 23.659], [2.75, 0.081, 23.66], [4.499, 0.4, 21.841], [7.999, 2.923, 21.649], [8.469, 9.246, 18.427], [6.435, 5.527, 17.531], [6.81, 9.924, 17.355], [4.696, 3.729, 19.706], [2.014, 8.814, 16.926], [1.202, 4.774, 14.849], [9.876, 6.431, 12.792], [0.999, 9.428, 23.231], [8.0, 9.427, 23.23], [9.75, 0.077, 23.661], [6.236, 6.967, 20.011], [9.648, 3.926, 19.139], [5.75, 9.741, 19.326], [8.038, 7.616, 19.395], [3.478, 7.29, 17.361], [8.0, 0.398, 21.842], [4.743, 7.79, 15.739], [5.009, 2.486, 16.061], [9.749, 8.136, 23.599], [9.91, 0.459, 18.262], [8.45, 3.369, 14.209], [8.001, 4.181, 23.229], [4.553, 5.462, 18.473], [9.749, 5.33, 23.658], [2.733, 7.113, 19.965], [1.0, 4.179, 23.236], [2.971, 2.527, 15.831], [6.249, 2.89, 23.601], [9.59, 8.679, 14.2], [1.0, 0.396, 21.841], [1.002, 5.645, 21.842], [2.748, 2.89, 23.606], [9.752, 6.764, 22.129], [4.491, 8.175, 21.647], [6.471, 3.808, 16.503], [4.499, 5.649, 21.842], [9.834, 7.061, 20.062], [8.282, 10.432, 15.912], [8.032, 1.319, 18.098], [5.286, 0.69, 17.153], [3.303, 9.256, 15.625], [5.97, 7.931, 17.624], [8.293, 6.286, 17.912], [6.912, 10.468, 14.188], [8.844, 6.179, 15.144], [6.912, 4.813, 14.246], [1.684, 2.969, 14.754], [4.931, 3.708, 14.308], [10.347, 5.836, 16.686], [1.116, 7.339, 15.573], [2.836, 1.704, 20.014], [5.986, 1.869, 20.021], [3.785, 5.002, 12.255], [0.934, 7.963, 19.737], [3.568, 6.673, 14.522], [1.892, 6.473, 14.15], [9.798, 10.288, 15.0], [6.218, 9.202, 15.425], [6.657, 4.262, 19.25], [2.618, 5.73, 18.444], [2.612, 2.923, 13.22]]}, "run_times": ["melt and quench of 2 cells with the learned potential PET-MAD, 64 runs (167 atoms): 2,076 to 5,847 s each on 4 vCPUs (AMD EPYC, Intel Xeon).", "r²SCAN relaxation, 128 runs (167 atoms): 122 to 1,165 s each on 16 vCPUs (AMD EPYC, Intel Xeon).", "HSE06 single point, 4 runs (167 atoms): 754 to 1,381 s each on 16 vCPUs (Intel Xeon)."]}